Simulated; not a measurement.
{"formula": "Cs2LiF3", "space_group": "C2/m", "property": "electric field gradients and quadrupole couplings", "method": {"name": "r²SCAN", "program": "dft", "known_error": "In our tests on 74 crystals, 83 quadrupole couplings of various elements lay typically 10% from the measured ones, and within 25% four times in five, though small ones can be far off."}, "notes": ["The gradients are for atoms at rest. Vzz is the tensor's principal value of largest size. A coupling is the size of eQVzz/h, for the isotope's tabulated quadrupole moment Q (Stone, IAEA, INDC(NDS)-0833, 2021). A site's number counts its element's sites in the structure's order.", "The remaining notes are on the crystal's structure and ground state.", "The gap of a halide in r²SCAN is typically 25 to 35% too narrow, by our tests."], "caution": "Some of these results are doubtful; see the notes after them.", "values": {"sites": {"Cs1": {"Vzz_1e21_V_per_m2": -7.38, "asymmetry": 0.99, "isotope": "133Cs", "quadrupole_coupling_size_MHz": 0.612, "highest_NQR_line_MHz": 0.117}, "Cs2": {"Vzz_1e21_V_per_m2": -3.78, "asymmetry": 0.12, "isotope": "133Cs", "quadrupole_coupling_size_MHz": 0.313, "highest_NQR_line_MHz": 0.067}, "Li": {"Vzz_1e21_V_per_m2": 0.074, "asymmetry": 0.36, "Vzz_axis": "along b", "isotope": "7Li", "quadrupole_coupling_size_MHz": 0.071, "highest_NQR_line_MHz": 0.036}, "F1": {"Vzz_1e21_V_per_m2": 0.95, "asymmetry": 0.42}, "F2": {"Vzz_1e21_V_per_m2": -0.87, "asymmetry": 0.2}, "F3": {"Vzz_1e21_V_per_m2": 0.88, "asymmetry": 0.65}}}, "structure": {"cell": {"a": 11.923, "b": 6.101, "c": 8.421, "beta": 126.09}, "sites": [["Cs", "4i", 0.0778, 0, 0.345], ["Cs", "4i", 0.3136, 0, 0.189], ["Li", "4i", 0.3884, 0, 0.8288], ["F", "4g", 0, 0.2731, 0], ["F", "4i", 0.2126, 0, 0.7744], ["F", "4i", 0.3851, 0, 0.6033]], "relaxed_in": "r²SCAN", "starting_structure": "a calculated one from the Alexandria database"}, "ground_state": {"method": "r²SCAN", "program": "dft", "energy_above_hull_meV_per_atom": 10, "magnetic_order": "none"}, "notes_on_the_results": {"notes": ["Where the asymmetry is near 1, Vzz's sign and axis say little."]}, "run_times": {"this_property": ["r²SCAN single point with electric field gradients (12 atoms, 160 k-points): 14 s on 4 vCPUs (AMD EPYC)."]}}